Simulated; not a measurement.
{"formula": "Ba3Ca3As4P2", "space_group": "P-62m", "property": "band gap under pressure", "method": {"name": "r²SCAN+rVV10, from cells of slightly less and more volume with the shape and atoms relaxed, at 0 K", "program": "dft", "known_error": "In our tests of r²SCAN on nine mostly stiff crystals without moments, the gap's dE/d ln V was on average 1.0 eV from the measured one and its dE/dP 7 meV per GPa, though a soft crystal's error per GPa can be many times that."}, "caution": "Some of these results are doubtful; see the notes after them.", "structure": {"cell": {"a": 8.148, "c": 6.315}, "sites": [["Ba", "3f", 0.3578, 0, 0], ["Ca", "3g", 0.6937, 0, 0.5], ["As", "4h", "1/3", "2/3", 0.3065], ["P", "2e", 0, 0, 0.1889]], "relaxed_in": "r²SCAN+rVV10", "starting_structure": "a calculated one from the Open Quantum Materials Database"}, "values": {"gap_slope_with_pressure_meV_per_GPa": -2.5, "gap_slope_with_log_volume_eV": 0.11, "least_direct_gap_slope_with_log_volume_eV": 1.84, "hydrostatic_bulk_modulus_GPa": 44.6}, "ground_state": {"method": "r²SCAN+rVV10", "program": "dft", "energy_above_hull_meV_per_atom": 65, "band_gap_eV": 0.56, "magnetic_order": "none"}, "notes_on_the_results": {"notes": ["With 2% less and more volume (steps of 0.02 in ln V), and the shape and atoms relaxed, the pressure changes by +0.93 and −0.85 GPa, which is a bulk modulus of 44.6 GPa. Each 1% of volume changes a by 0.35% and c by 0.30%.", "The r²SCAN+rVV10 gap changes by −3 meV when squeezed and by +1 meV when stretched, so dE/d ln V is 0.11 eV and dE/dP is −2.5 meV per GPa. The two sides differ, so that slope is rough.", "The least direct gap changes by −37 meV when squeezed and by +37 meV when stretched, so its dE/d ln V is 1.84 eV and its dE/dP is −41.2 meV per GPa.", "A slope of under 1 eV in the volume is within the method's error, so even its sign is unsure.", "The remaining notes are on the crystal's structure and ground state.", "At its size, the gap in r²SCAN+rVV10 is typically 20 to 40% too narrow, by our tests, and can be under half the real one."]}, "run_times": {"this_property": ["r²SCAN+rVV10 relaxation in a fixed cell, 5 runs (12 atoms, 150 k-points): from 8 s (1 step) to 23 s (5 steps) on 16 vCPUs (AMD EPYC), summing to 76 s.", "r²SCAN+rVV10 single point with band energies, 3 runs (12 atoms, 80 k-points, bands at 29 k-points): 8 to 10 s each on 16 vCPUs (AMD EPYC), summing to 27 s.", "Together these used 27 vCPU-minutes."]}}